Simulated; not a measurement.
{"formula": "BiInTeS2", "space_group": "P2_1/m", "property": "Bader charges", "method": {"name": "r²SCAN+rVV10, with Bader's analysis of the density", "program": "our DFT code", "known_error": "In our tests on over 100 crystals, our DFT code's and VASP's mean charges of an element differed by 0.01 e in the median, and by about 0.3 e at most, in perchlorates, where our DFT code's match a calculation with all the electrons."}, "notes": ["Sites are numbered by element in the order of the structure's list, and are given only where an element's atoms differ by 0.05 e or more.", "A Bader charge is not an oxidation state: in a salt it's usually smaller, and in an alloy it also counts how the atoms share the space.", "Our own script averages the atoms' charges, and gives any maximum of the density on a bond between two like atoms of a non-metal or metalloid to those atoms.", "The values leave out spin–orbit coupling.", "The remaining notes are on the crystal's structure and ground state.", "With spin–orbit coupling a gap in r²SCAN+rVV10 is usually too narrow, so it needn't be nearer the real one than the gap without."], "caution": "The crystal's structure or ground state is in some doubt; see the notes after the results.", "values": {"mean_charges_e": {"Bi": 1.21, "In": 1.23, "Te": -0.58, "S": -0.92}, "charges_of_unlike_sites_e": {"S1": -0.89, "S2": -0.96}, "mean_basin_volumes_Å3": {"Bi": 25.1, "In": 18.6, "Te": 45.4, "S": 26.3}}, "structure": {"cell": {"a": 6.748, "b": 5.321, "c": 7.947, "beta": 96.66}, "sites": [["Bi", "2e", 0.2416, 0.25, 0.4084], ["In", "2e", 0.1172, 0.25, 0.8619], ["Te", "2e", 0.4946, 0.25, 0.7628], ["S", "2e", 0.9015, 0.25, 0.5711], ["S", "2e", 0.9453, 0.25, 0.1215]], "relaxed_in": "r²SCAN+rVV10", "starting_structure": "a calculated one from the Alexandria database"}, "ground_state": {"method": "r²SCAN+rVV10", "program": "our DFT code", "energy_above_hull_meV_per_atom": 110, "magnetic_order": "none"}, "notes_on_the_results": {"notes": ["The remaining notes are on the crystal's structure and ground state.", "Spin–orbit coupling narrows the gap in r²SCAN+rVV10 little, if at all. In our tests on such compounds of Pb, Bi or Po, that gap was typically 20 to 30% narrower than HSE06's, which may itself be too wide."]}, "run_times": {"this_property": ["Our DFT code, r²SCAN+rVV10 single point with Bader charges (10 atoms, 150 k-points): 11 s on 16 vCPUs (AMD EPYC)."]}}